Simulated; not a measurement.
{"formula": "MnB2", "space_group": "P6/mmm", "property": "relaxed structure and ground state", "method": {"name": "PBEsol", "program": "VASP 6.6.1", "in_general": "The crystal is relaxed with density functional theory in VASP, a plane-wave PAW code, using PBEsol, a GGA functional, with spin. DFT starts from a learned potential's guess (PET-MAD or PET-OMat) where that lies near the starting structure, and from the starting structure too where the guess goes far. A few collinear magnetic orders are tried wherever a moment survives, and the relaxation keeps the starting symmetry unless such an order lowers it. All this is at 0 K, for perfectly ordered crystals, without zero-point energy, spin–orbit coupling, a Hubbard U or long-range dispersion forces. VASP gives the energies, forces and stresses, and our own optimiser moves the atoms and the cell, with the stress corrected for the finite cutoff."}, "structure": {"cell": {"a": 2.985, "c": 2.883}, "sites": [["Mn", "1a", 0, 0, 0], ["B", "2d", "1/3", "2/3", 0.5]], "relaxed_in": "PBEsol", "starting_structure": "a measured one from the Crystallography Open Database", "before_relaxation": {"space_group": "P6/mmm", "cell": {"a": 3.007, "c": 3.037}, "sites": [["Mn", "1a", 0, 0, 0], ["B", "2d", "1/3", "2/3", 0.5]]}}, "values": {"volume_Å3_per_atom": 7.42, "density_g_per_cm3": 5.71, "formation_energy_eV_per_atom": -0.314, "band_gap_eV": 0.0, "magnetic_order": "antiferromagnetic", "net_spin_moment_μB_per_formula_unit": 0.0, "largest_atomic_spin_moment_μB": 2.06}, "measured": ["Measured at an unlisted temperature: a = 3.007 Å and c = 3.037 Å (Acta Chemica Scandinavica, 1960; COD 9015638). The relaxed volume is 6.5% smaller."], "notes_on_the_results": {"notes": ["Relaxed MnB₂: space group P6/mmm, 3 atoms in the primitive cell, 7.42 Å³ per atom, 5.71 g/cm³", "Neighbours: Mn has 12 B at 2.25 Å and 8 Mn (2 at 2.88 and 6 at 2.99 Å). B has 3 B at 1.72 Å and 6 Mn at 2.25 Å.", "Formation energy: −0.314 eV per atom, from α-Mn (space group I-43m, taken as ferrimagnetic, unlike the real metal) and α-rhombohedral B (space group R-3m).", "Magnetism: antiferromagnetic, with no net moment. Spins are opposed in all of the Mn–Mn pairs at 2.88 Å and in none at 2.99 Å. The spins form alternating (001) layers, 2.9 Å apart. The moments within atomic spheres, whose radii are about 0.4 of each atom's shortest bond and so grow with it, are Mn ±2.06 μB.", "This is the lowest state found from 13 collinear starts. On the structure relaxed from parallel spins, rougher runs with fewer k-points give the states these energies in meV per Mn, by the share of Mn–Mn pairs that are opposed: this order (all at 2.88 Å, none at 2.97 Å and none at 5.15 Å), −42; parallel (1.6 μB on Mn), 0; half at 2.88 Å, none at 2.97 Å and none at 5.15 Å, +0.7; none at 2.88 Å, 1/3 at 2.97 Å and 2/3 at 5.15 Å (1.6 μB on Mn), +61. With each relaxed and with the full k-points, this state lies 48 meV per Mn below parallel spins. The list leaves out further states, from +146 up.", "Band gap (PBEsol): none, so it is a metal. Its electrons could fill whole bands, but these overlap the next by at least 0.89 eV. The density of states at the Fermi level, averaged over about 0.1 eV, is 0.17 per eV per atom."]}, "run_times": {"this_calculation": ["VASP, PBEsol single point, 21 runs: from 6 s (3 atoms, 11×11×11 k-mesh, light settings) to 70 s (12 atoms, 432 k-points, spin-polarised, light settings) on 16 vCPUs, summing to 7.8 min.", "The learned potential PET-OMat, finite-difference Hessian to precondition DFT's relaxation, 5 runs: from 8 s (6 atoms) to 10 s (3 atoms) on 4 vCPUs, summing to 44 s.", "VASP, PBEsol relaxation, 5 runs (spin-polarised): from 32 s (3 atoms, 10×10×10 k-mesh, 3 steps) to 73 s (6 atoms, 1,183 k-points, 3 steps) on 16 vCPUs, summing to 4.7 min.", "VASP, PBEsol single point with band energies (6 atoms, 1,183 k-points, bands at 196 k-points, spin-polarised): 74 s on 16 vCPUs (AMD EPYC).", "Together these used 3.7 vCPU-hours."]}}